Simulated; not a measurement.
{"formula": "Sr2CuO3", "space_group": "Immm", "property": "vacancy", "of": {"defect": "Cu vacancy", "charge": 0}, "method": {"name": "r²SCAN supercell, relaxed in a fixed cell", "program": "dft", "known_error": "In 25 pure metals the vacancy's energy was 0.3 eV from the measured one on average and up to 1.1 eV off, and five vacancies other than O's in compounds with a gap were 0.2 to 1.1 eV too low; no alloy or metallic compound was checked, and of magnetic compounds only two oxides, whose O vacancies were 0.3 and 0.9 eV too high."}, "notes": ["It is in an antiferromagnetic supercell of 72 atoms that repeats every 10.5 Å.", "In the compound the chemical potential of Cu is at most its element's, and wherever it is lower, the vacancy costs less by as much.", "Only the neutral defect was calculated, though in a crystal with a gap a charged one may cost less.", "The remaining notes are on the crystal's structure and ground state.", "r²SCAN can choose the wrong magnetic order, or give one to a crystal that really has none."], "caution": "Some of these results are doubtful; see the notes after them.", "structure": {"cell": {"a": 3.51, "b": 3.915, "c": 12.64}, "sites": [["Sr", "4i", 0, 0, 0.3528], ["Cu", "2a", 0, 0, 0], ["O", "2d", 0.5, 0, 0.5], ["O", "4i", 0, 0, 0.1544]], "relaxed_in": "r²SCAN", "starting_structure": "a measured one from the Crystallography Open Database"}, "values": {"formation_energy_with_its_atom_put_in_its_element_eV": 1.76, "the_same_with_no_atom_moved_eV": 3.43, "element_as": "fcc Cu (space group Fm-3m)", "change_of_net_moment_muB": 1.0}, "ground_state": {"method": "r²SCAN", "program": "dft", "energy_above_hull_meV_per_atom": 0, "magnetic_order": "antiferromagnetic"}, "notes_on_the_results": {"notes": ["Relaxing moves the nearest atoms: 4 O by 0.24 Å outwards on average.", "The crystal's gap in r²SCAN is 1.14 eV, and the vacancy leaves 4.0 empty states in it, about 0.6 eV above the valence band.", "Many real oxides, nitrides and halides trap a hole on one or two anions beside a cation's vacancy, and a functional without exact exchange tends to spread it. So such a vacancy's empty levels may lie much deeper in the gap, and nothing here shows that it is a shallow acceptor.", "A learned potential (PET-OMat) gave DFT its first guess, and found no other low minimum by pushing the atoms around this vacancy. Two further starting structures for DFT had a new bond between two of the vacancy's anions. Those gave no clearly lower form.", "The remaining notes are on the crystal's structure and ground state.", "Without a U, the gap in r²SCAN of a compound with moments on an open d shell can be several times too narrow."]}, "run_times": {"this_property": ["The learned potential PET-OMat, relaxations of a supercell with a vacancy (71 atoms, 1 defect position): 29 s on 16 vCPUs (Intel Xeon).", "r²SCAN relaxation in a fixed cell, 4 runs (9 k-points, spin-polarised): from 36 s (72 atoms, 5 steps) to 3.2 min (71 atoms, 11 steps) on 16 vCPUs (AMD EPYC), summing to 6.5 min.", "r²SCAN single point, 2 runs (12 atoms, spin-polarised): 22 s (108 k-points) and 25 s (54 k-points) on 4 vCPUs (AMD EPYC).", "r²SCAN single point, 2 runs (71 atoms, spin-polarised): 27 s (9 k-points) and 45 s (18 k-points) on 16 vCPUs (AMD EPYC).", "Together these used 2.2 vCPU-hours.", "Its runs, timed or not, include those on the perfect crystal, but not any shared ones behind its element's energy."]}}